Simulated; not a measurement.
{"material": "amorphous Ti₅₃Nb₃₇La₁₀ oxide", "nominal_atomic_percent": {"La": 3.19, "Nb": 11.8, "O": 68.1, "Ti": 16.91}, "how_its_cells_were_made": "The learned potential PET-MAD-S 1.6 cooled 6 melts of about 100 atoms (starting temperature 3300 to 3900 K) at 73 to 86 K/ps, with its pressure corrected to DFT's, to 45% of their starting temperature, and then to 300 K in a few ps. VASP, in r²SCAN+rVV10 without spin, then relaxed each glass's atoms and volume at 0 K. Springs kept the hot anions from pairing. So fast a quench leaves more disorder than a real glass has, and the composition may really crystallise or unmix.", "cell": "Number 5 of 6. One cell's values scatter about the glass's.", "atoms_in_the_cell": {"La": 3, "Nb": 11, "O": 66, "Ti": 17}, "structure": {"method": "A learned potential's quench, last relaxed in r²SCAN+rVV10 by our DFT code.", "cubic_cell_side_angstrom": 10.613, "positions_angstrom": {"La": [[2.84, 2.86, 7.14], [10.39, 2.62, 2.19], [6.97, 5.05, 1.91]], "Nb": [[3.0, 10.01, 6.6], [3.34, 4.21, 3.23], [7.67, 2.12, 8.7], [6.1, 8.14, 4.59], [9.71, 1.53, 5.77], [4.01, 0.67, 3.69], [10.16, 6.57, 1.9], [2.02, 0.48, 10.2], [8.76, 8.95, 7.23], [1.69, 4.51, 10.37], [0.93, 8.27, 9.54]], "O": [[7.84, 9.35, 0.92], [3.23, 7.34, 1.14], [2.9, 3.76, 1.1], [2.4, 2.25, 9.56], [7.44, 6.72, 4.19], [3.25, 2.22, 3.0], [4.68, 0.06, 7.57], [7.03, 9.38, 3.51], [7.63, 4.88, 6.24], [9.23, 1.69, 9.61], [2.27, 5.76, 6.48], [5.35, 2.25, 9.01], [0.26, 3.52, 0.1], [4.1, 0.77, 10.59], [2.07, 0.29, 7.85], [4.74, 5.03, 2.57], [5.6, 9.11, 9.8], [10.37, 6.33, 3.94], [3.24, 1.05, 5.44], [1.22, 4.17, 8.35], [2.6, 6.13, 3.74], [5.85, 2.35, 6.26], [5.78, 7.15, 0.71], [7.09, 0.79, 10.18], [4.8, 7.69, 3.45], [0.08, 7.92, 7.9], [3.18, 8.26, 7.33], [1.64, 6.42, 9.37], [1.08, 5.72, 1.22], [1.48, 0.95, 1.18], [9.65, 5.51, 8.81], [5.19, 7.02, 5.99], [8.42, 8.97, 9.13], [4.36, 6.63, 9.02], [0.27, 10.19, 9.78], [6.63, 3.92, 4.07], [1.72, 9.33, 5.27], [8.73, 2.42, 7.14], [7.81, 2.63, 2.08], [9.41, 8.32, 2.8], [6.88, 6.37, 9.15], [7.1, 9.15, 6.26], [9.21, 2.63, 4.28], [9.38, 4.9, 2.14], [4.07, 3.96, 4.98], [7.17, 3.97, 8.81], [7.65, 0.86, 5.12], [1.32, 3.93, 3.95], [8.29, 7.04, 7.0], [10.0, 10.59, 4.01], [1.18, 8.18, 2.85], [9.74, 10.44, 6.8], [10.35, 5.37, 6.17], [8.37, 6.79, 0.9], [9.42, 0.5, 1.45], [0.73, 2.16, 6.1], [4.92, 9.84, 5.16], [2.67, 9.14, 9.98], [5.54, 4.05, 0.22], [5.73, 1.22, 3.4], [7.07, 0.47, 7.83], [3.41, 9.79, 2.75], [4.96, 4.8, 7.34], [10.54, 7.84, 0.34], [3.61, 4.24, 9.32], [9.62, 8.15, 5.47]], "Ti": [[3.89, 6.58, 7.1], [5.46, 0.29, 9.28], [5.41, 4.95, 9.21], [2.99, 7.89, 2.78], [8.85, 6.34, 5.32], [7.29, 7.86, 10.52], [4.15, 2.75, 10.42], [5.88, 4.04, 5.8], [8.91, 10.61, 10.41], [7.33, 2.29, 3.72], [0.21, 8.97, 4.28], [4.33, 7.87, 10.37], [8.07, 5.47, 8.04], [0.59, 5.75, 7.82], [6.23, 0.35, 6.14], [1.18, 5.47, 4.8], [8.56, 9.83, 2.64]]}}, "density": {"method": "The volume that VASP's r²SCAN+rVV10 gave after the learned potential's quench.", "known_error": "It was 4% from the measured density (root mean square) in 45 oxide glasses and dense films.", "g_per_cm3": 4.6}, "thermal_conductivity": {"method": "Calculated by the harmonic theory of Allen and Feldman, in r²SCAN+rVV10 without spin, by our plane-wave PAW DFT code. That relaxed the cell's atoms again at its volume, to 0.003 eV/Å, and found its force constants by perturbation theory, at 500 eV and Γ. They were interpolated to 4×4×4 wavevectors, with the long-ranged forces of the Born charges. A mode's diffusivity sums its couplings to the others by the heat flux, and we gave that sum's delta function a Gaussian's standard deviation of 1.2 meV, which is four spacings of the lower half of the modes. The modes have Bose–Einstein statistics, and the structure is frozen at every temperature. Anharmonicity, the long free paths of sound waves, any electrons' heat and a film's interfaces are left out.", "known_error": "It usually reads low, and it failed its check on films. For about 55 bulk oxide glasses at room temperature, it gave a median 0.8 of the measured value, and 0.65 to 1.1 for eight in ten. About a quarter of those were measured as diffusivities, which we multiplied by our own heat capacities. For 19 oxide and nitride films the median was 0.8 too, but that range was 0.5 to 1.6, and it predicted the changes between one laboratory's films no better than assuming none. In–Zn and In–Ga–Zn oxides read 0.45 to 0.75, and no oxide of Hf or Zr could be checked. Other temperatures are nearly unchecked, and the cold values can be much lower still, as Si₃N₄'s was at 100 K.", "cautions": ["Some of these results are doubtful; see the notes after them."], "at_300_k_w_per_m_k": 0.964, "along_x_y_and_z_at_300_k_w_per_m_k": [1.0, 0.98, 0.913], "by_temperature_w_per_m_k": {"100 K": 0.456, "150 K": 0.651, "200 K": 0.791, "250 K": 0.891, "300 K": 0.964, "400 K": 1.06, "500 K": 1.11, "600 K": 1.14}, "notes_on_the_results": {"cautions": ["In this cell, some interpolated modes away from Γ are imaginary, and are left out."]}}, "dielectric_response": {"method": "Perturbation theory in r²SCAN+rVV10 by our DFT code, on a shifted 2×2×2 mesh, with the ions' part from the harmonic modes at Γ. One soft mode can dominate that part in a cell.", "known_error": "These weren't themselves checked against measurements. In 356 oxide cells both constants were a median 2% above those of a method in VASP, whose static constant erred by about 25% against measured oxides. That one was 1.6 to 1.8 times too high for five of nine films with much La or Zr, and only 0.4 to 0.6 of the four highest measured constants, those of Nb₂O₅, SrTa₂O₆, LaLuO₃ and a bismuth borate.", "electronic_dielectric_constant": 5.17, "static_dielectric_constant": 32.0, "mean_born_charges_e": {"La": 4.89, "Nb": 6.13, "O": -2.57, "Ti": 5.14}}, "run_times": ["r²SCAN+rVV10 relaxation, perturbation theory with a field and Allen–Feldman sums in our DFT code (97 atoms): 553 s on 16 vCPUs (AMD EPYC)."]}